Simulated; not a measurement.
{"formula": "La2NiScS5", "space_group": "Cmc2_1", "property": "magnetic moments under pressure", "method": {"name": "r²SCAN, from cells of slightly less and more volume with the shape and atoms relaxed, at 0 K", "program": "dft", "known_error": "In our tests of r²SCAN on three strongly magnetic metals, the net moment's fall with pressure was within 12% of the measured one in two of them, but three times too small in YFe₂, and in 29 crystals whose d ln m/d ln V was 1 or more, another meta-GGA found no magnetic order in half, and typically differed by a factor of two in the rest."}, "notes": ["The remaining notes are on the crystal's structure and ground state.", "r²SCAN can give a metal moments that are too large, or that the real one lacks, and can choose the wrong order."], "caution": "The crystal's structure or ground state is in some doubt; see the notes after the results.", "values": {"log_moment_slope_with_log_volume": 0.57, "hydrostatic_bulk_modulus_GPa": 81.9}, "structure": {"cell": {"a": 3.932, "b": 16.336, "c": 11.731}, "sites": [["La", "4a", 0, 0.1186, 0], ["La", "4a", 0, 0.1221, 0.3572], ["Ni", "4a", 0, 0.4401, 0.0981], ["Sc", "4a", 0, 0.1814, 0.6789], ["S", "4a", 0, 0.0248, 0.6794], ["S", "4a", 0, 0.3061, 0.3314], ["S", "4a", 0, 0.3068, 0.0295], ["S", "4a", 0, 0.341, 0.6781], ["S", "4a", 0, 0.4989, 0.9254]], "relaxed_in": "r²SCAN", "starting_structure": "a calculated one from the Alexandria database"}, "ground_state": {"method": "r²SCAN", "program": "dft", "energy_above_hull_meV_per_atom": 41, "magnetic_order": "antiferromagnetic"}, "notes_on_the_results": {"notes": ["With 2% less and more volume (steps of 0.02 in ln V), and the shape and atoms relaxed, in the same magnetic order, the pressure changes by +1.71 and −1.57 GPa, which is a bulk modulus of 81.9 GPa. Each 1% of volume changes a by 0.26%, b by 0.32% and c by 0.42%.", "The integral of the spin density's size, which is 0.12 μB per atom, changes by −1.16% when squeezed and by +1.10% when stretched, so d ln m/d ln V is 0.57.", "The remaining notes are on the crystal's structure and ground state.", "The ground state's bands, in r²SCAN, touch or overlap only slightly, and that functional can close a real gap."]}, "run_times": {"this_property": ["r²SCAN relaxation in a fixed cell, 7 runs (36 atoms, 120 k-points, spin-polarised): from 5.8 min (3 steps) to 12 min (5 steps) on 16 vCPUs (Intel Xeon), summing to 62 min."]}}